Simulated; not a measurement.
{"formula": "K3PrPm2O6", "space_group": "C2/m", "property": "effective masses", "method": {"name": "r²SCAN without spin–orbit coupling or phonons, as the bare bands' conductivity masses, averaged over each edge's carriers at 300 K", "program": "Our DFT code and BoltzTraP2 26.3.1"}, "notes": ["A carrier's mass is the harmonic mean over directions.", "The distance to the next band is the least at one k-point, among the states within 0.1 eV of the edge.", "Real 4f levels, which are left out, can lie within the gap, and then take the place of a band edge.", "Coordinates of k are in the reciprocal axes of the conventional cell.", "The remaining notes are on the crystal's structure and ground state.", "Pr and Pm are calculated as trivalent, with their 4f electrons held in the core, so those moments and levels are left out. Their PAW files are pslibrary's, regenerated with an added f projector that was set by agreement with VASP.", "Pr's filled 4f level can really lie above the anions' bands, and narrow the gap greatly.", "The gap in r²SCAN is usually too narrow, unless a real 4f level lies inside it."], "caution": "Some of these results are doubtful; see the notes after them.", "values": {"electron_mass_mₑ": 0.71, "electron_masses_by_direction_mₑ": {"at 10° from [101]": 0.7, "across that direction": 0.71}, "electron_density_of_states_mass_mₑ": 1.5, "effective_density_of_conduction_states_at_300_K_per_cm3": 4.7e+19, "conduction_bottom_at": "zone-boundary point k = (0, 1, 0)", "distance_to_the_next_conduction_band_eV": 0.63, "hole_mass_mₑ": 3.1, "hole_masses_by_direction_mₑ": {"at 2° from a": 2.3, "along b": 2.4, "at 2° from the normal to the ab plane": 8.4}, "hole_density_of_states_mass_mₑ": 6.2, "effective_density_of_valence_states_at_300_K_per_cm3": 3.9e+20, "valence_top_at": "Γ", "distance_to_the_next_valence_band_eV": 0.0}, "structure": {"cell": {"a": 6.26, "b": 10.843, "c": 6.579, "beta": 108.49}, "sites": [["K", "2a", 0, 0, 0], ["K", "4g", 0, 0.3324, 0], ["Pr", "2d", 0, 0.5, 0.5], ["Pm", "4h", 0, 0.1666, 0.5], ["O", "4i", 0.2262, 0, 0.693], ["O", "8j", 0.2333, 0.331, 0.6927]], "relaxed_in": "r²SCAN", "starting_structure": "a calculated one from the Alexandria database"}, "ground_state": {"method": "r²SCAN", "program": "our DFT code", "energy_above_hull_meV_per_atom": 1, "magnetic_order_without_4f_moments": "none"}, "notes_on_the_results": {"notes": ["Two bands meet at the valence top, to within 5 meV.", "The interpolation failed our checks on a uniform k-mesh of 294 points, so these masses are from one of 800, with any finer points near the band edges."], "on_the_method": {"known_error": "We have no test on bands as narrow as its holes', whose masses depend strongly on the functional, and whose real carriers often hop as small polarons."}}, "run_times": {"this_property": ["Our DFT code, r²SCAN single point with band energies, 10 runs (12 atoms, 45 k-points): from 12 s (bands at 256 k-points) to 31 s (bands at 788 k-points) on 16 vCPUs (Intel Xeon), summing to 3.4 min.", "BoltzTraP2, band interpolation and Boltzmann transport (12 atoms, 9 bands, 590 irreducible k-points): 9 s on 4 vCPUs (AMD EPYC).", "BoltzTraP2, band interpolation and Boltzmann transport (12 atoms, 9 bands, 1,731 irreducible k-points): 28 s on 32 vCPUs (AMD EPYC).", "Together these used 69 vCPU-minutes."]}}